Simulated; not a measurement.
{"formula": "Si", "space_group": "Cmcm", "property": "electric field gradients and quadrupole couplings", "method": {"name": "r²SCAN", "program": "dft", "known_error": "In our tests on 74 crystals, 83 quadrupole couplings of various elements lay typically 10% from the measured ones, and within 25% four times in five, though small ones can be far off."}, "notes": ["The gradients are for atoms at rest. Vzz is the tensor's principal value of largest size. A site's number counts its element's sites in the structure's order."], "caution": "The crystal's structure or ground state is in some doubt; see the notes after the results.", "structure": {"cell": {"a": 3.83, "b": 10.719, "c": 12.685}, "sites": [["Si", "8f", 0, 0.0287, 0.0906], ["Si", "8f", 0, 0.2427, 0.0549], ["Si", "8f", 0, 0.4287, 0.1573]], "relaxed_in": "r²SCAN", "starting_structure": "a calculated one from the Materials Project"}, "values": {"sites": {"Si1": {"Vzz_1e21_V_per_m2": 0.79, "asymmetry": 0.39, "Vzz_axis": "at 70° to its shortest bond (to Si)"}, "Si2": {"Vzz_1e21_V_per_m2": 1.09, "asymmetry": 0.03, "Vzz_axis": "at 72° to its shortest bond (to Si)"}, "Si3": {"Vzz_1e21_V_per_m2": 0.76, "asymmetry": 0.01, "Vzz_axis": "along b"}}}, "ground_state": {"method": "r²SCAN", "program": "dft", "energy_above_hull_meV_per_atom": 110, "magnetic_order": "none"}, "notes_on_the_results": {"notes": ["By Löwdin's projections, Si1's p orbital along the axis of Vzz holds 0.92 electrons, and the two across it 0.93 each on average; Si2's p orbital along the axis of Vzz holds 0.92 electrons, and the two across it 0.93 each on average; Si3's p orbital along the axis of Vzz holds 0.94 electrons, and the two across it 0.93 each on average. These counts move charge from anions to cations, so they compare only between sites with like neighbours, and to about 0.03 electron. So small an imbalance says little about the gradient.", "The remaining notes are on the crystal's structure and ground state.", "Another structure of this formula, a measured one (COD 4104917) in space group Fd-3m, lies 110 meV per atom below the crystal.", "At its size, the gap in r²SCAN is typically 20 to 40% too narrow, by our tests, and can be under half the real one."]}, "run_times": {"this_property": ["r²SCAN single point with electric field gradients (12 atoms, 180 k-points): 9 s on 4 vCPUs (AMD EPYC).", "r²SCAN single point (12 atoms, 180 k-points): 18 s on 4 vCPUs (Intel Xeon).", "Together these used 1.8 vCPU-minutes."]}}